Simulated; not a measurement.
{"formula": "C28H28N2O8", "space_group": "P-1", "property": "relaxed structure and formation energy", "method": {"name": "r²SCAN+rVV10", "program": "dft", "known_error": "On molecular and organic crystals with hydrogen in our tests, none with a Hubbard U, it put 14 formation energies 0.1 eV per atom below their measured enthalpies, and made volumes 5% too small, on average. Its competing phases and elements may have used any of our builds. Put on one zero, their energies agreed within 0.13 meV per atom in nine of ten, but about one magnetic run in fifty ended in another state."}, "notes": ["The hull is built from a list of measured and predicted phases of these elements, in the same method. Most of those were relaxed by a learned potential and then loosely by DFT, which in a few left the potential's cell as it was.", "The formation energy leaves out zero-point energy, which matters with so much hydrogen.", "The cohesive energy is relative to free atoms, and not to free molecules.", "An organic compound can lie far above the hull and still keep, since its bonds change only over high barriers.", "The groups are judged by their atoms' distances, and leave out bonds to metals.", "A label such as C1 counts that element's sites, in the structure's order.", "The formation energy is relative to graphite, H₂ molecules, O₂ molecules and N₂ molecules.", "Our list of phases has no other structure of this formula, so none was compared.", "In a crystal of molecules, the gap in r²SCAN+rVV10 was typically 35 to 45% narrower than by G₀W₀ in our tests."], "structure": {"cell": {"a": 6.629, "b": 9.953, "c": 10.806, "alpha": 114.23, "beta": 91.34, "gamma": 106.94}, "sites": [["C", "2i", 0.0588, 0.2785, 0.2618], ["C", "2i", 0.1225, 0.8269, 0.9646], ["C", "2i", 0.1642, 0.425, 0.3904], ["C", "2i", 0.2008, 0.7691, 0.0586], ["C", "2i", 0.2196, 0.5703, 0.3888], ["C", "2i", 0.2662, 0.1704, 0.7998], ["C", "2i", 0.2893, 0.9048, 0.4419], ["C", "2i", 0.3246, 0.5319, 0.6128], ["C", "2i", 0.3437, 0.7023, 0.5049], ["C", "2i", 0.3589, 0.342, 0.8392], ["C", "2i", 0.3657, 0.0486, 0.4387], ["C", "2i", 0.3854, 0.5129, 0.7373], ["C", "2i", 0.3966, 0.6812, 0.6196], ["C", "2i", 0.4227, 0.8554, 0.5033], ["H", "2i", 0.0025, 0.8818, 1.0033], ["H", "2i", 0.0687, 0.6852, 0.0747], ["H", "2i", 0.0932, 0.1278, 0.7703], ["H", "2i", 0.1231, 0.8326, 0.4016], ["H", "2i", 0.1748, 0.579, 0.2961], ["H", "2i", 0.253, 0.9104, 0.9467], ["H", "2i", 0.2756, 0.8671, 0.1585], ["H", "2i", 0.2601, 0.0901, 0.3962], ["H", "2i", 0.3023, 0.1494, 0.8879], ["H", "2i", 0.3028, 0.4123, 0.9298], ["H", "2i", 0.3184, 0.7137, 0.0154], ["H", "2i", 0.3334, 0.1028, 0.7143], ["H", "2i", 0.4941, 0.7779, 0.7131], ["H", "2i", 0.4667, 0.6158, 0.1395], ["O", "2i", 0.0272, 0.6925, 0.8337], ["O", "2i", 0.0557, 0.1501, 0.2455], ["O", "2i", 0.2935, 0.369, 0.7246], ["O", "2i", 0.4908, 0.3814, 0.162], ["N", "2i", 0.2135, 0.4047, 0.5003]], "relaxed_in": "r²SCAN+rVV10", "before_relaxation": {"source": "a measured one from the Crystallography Open Database", "space_group": "P-1", "cell": {"a": 6.791, "b": 10.014, "c": 10.953, "alpha": 113.67, "beta": 92.34, "gamma": 107.5}, "sites": [["C", "2i", 0.0582, 0.2784, 0.2631], ["C", "2i", 0.1257, 0.8269, 0.9613], ["C", "2i", 0.1651, 0.4251, 0.3905], ["C", "2i", 0.2034, 0.7696, 0.0535], ["C", "2i", 0.2217, 0.5696, 0.3886], ["C", "2i", 0.2602, 0.1706, 0.7953], ["C", "2i", 0.2916, 0.9048, 0.4431], ["C", "2i", 0.3246, 0.5319, 0.611], ["C", "2i", 0.3449, 0.7017, 0.5041], ["C", "2i", 0.3535, 0.3414, 0.8361], ["C", "2i", 0.3671, 0.048, 0.4399], ["C", "2i", 0.384, 0.5127, 0.7353], ["C", "2i", 0.3964, 0.6804, 0.618], ["C", "2i", 0.4235, 0.8555, 0.503], ["H", "2i", 0.0227, 0.8737, 0.9982], ["H", "2i", 0.0878, 0.6928, 0.0626], ["H", "2i", 0.1107, 0.1367, 0.7681], ["H", "2i", 0.1524, 0.8411, 0.4052], ["H", "2i", 0.178, 0.5783, 0.3113], ["H", "2i", 0.2412, 0.9043, 0.951], ["H", "2i", 0.2666, 0.855, 0.1411], ["H", "2i", 0.2786, 0.0801, 0.3998], ["H", "2i", 0.2912, 0.1497, 0.8708], ["H", "2i", 0.3025, 0.3985, 0.915], ["H", "2i", 0.3058, 0.7241, 0.0162], ["H", "2i", 0.3188, 0.1158, 0.721], ["H", "2i", 0.4777, 0.7645, 0.6974], ["H", "2i", 0.4946, 0.6241, 0.1415], ["O", "2i", 0.0308, 0.6932, 0.8309], ["O", "2i", 0.057, 0.1521, 0.2467], ["O", "2i", 0.2909, 0.3687, 0.7217], ["O", "2i", 0.4941, 0.3826, 0.165], ["N", "2i", 0.2129, 0.4039, 0.4995]]}}, "values": {"formation_energy_eV_per_atom": -0.268, "energy_above_hull_meV_per_atom": 196, "cohesive_energy_eV_per_atom": 5.02, "band_gap_eV": 3.08, "gap_is_direct": false, "least_direct_gap_eV": 3.12, "density_g_per_cm3": 1.41, "volume_Å3_per_atom": 9.3, "magnetic_order": "none", "covalent_groups_of_non_metals_per_formula_unit": {"C28H28N2O8": 1}, "dimensions_of_bonding": 0, "is_polar": false, "nearest_neighbours_Å": {"C–H": 1.08, "C–O": 1.21, "C–N": 1.33, "C–C": 1.39}, "neighbours": {"C1 and C12": "2 O at 1.21 to 1.34 Å (124° apart) and 1 C at 1.50 Å", "C2 and C10": "2 H at 1.09 Å (108° apart), 1 O at 1.45 Å and 1 C at 1.50 Å (O–C–C 107 to 108°)", "C3 and C8": "1 N at 1.33 Å and 2 C at 1.39 to 1.50 Å", "C4 and C6": "3 H at 1.09 Å and 1 C at 1.50 Å", "C5, C7, C11 and C13": "1 H at 1.08 to 1.09 Å and 2 C at 1.39 to 1.40 Å (C–C–C 119 to 120°)", "C9 and C14": "3 C at 1.39 to 1.47 Å", "H1, H2, H3, H4, H5, H6, H7, H8, H9, H10, H11, H12, H13 and H14": "1 C at 1.08 to 1.09 Å", "O1 and O3": "2 C at 1.33 to 1.45 Å (115° apart)", "O2 and O4": "1 C at 1.21 to 1.22 Å", "N": "2 C at 1.33 Å (117° apart)"}, "lowest_mixture_of_other_formulas": [{"formula": "C", "share_of_atoms": 0.402}, {"formula": "H2O", "space_group": "R-3", "share_of_atoms": 0.273, "formation_energy_eV_per_atom": -1.067, "structure_is_from": "the Materials Project"}, {"formula": "NH3·H2O", "space_group": "Pbca", "share_of_atoms": 0.212, "formation_energy_eV_per_atom": -0.675}, {"formula": "CH4", "space_group": "I-43m", "share_of_atoms": 0.114, "formation_energy_eV_per_atom": -0.258, "structure_is_from": "the Materials Project"}], "energy_above_that_mixture_meV_per_atom": 196}, "measured": ["Measured at 120 K: a = 6.791 Å, b = 10.014 Å, c = 10.953 Å, α = 113.67°, β = 92.34° and γ = 107.50° (Martin et al., Crystal growth & design, 2015; COD 4512842). The relaxed volume is 4.0% smaller. In the measured cell, the relaxed fractional coordinates put every atom but H within 0.07 Å of its measured place, and every H within 0.21 Å. A measured place of H is often rough, above all where it was found with X-rays, which hardly see H and put it too near the atom that it is bonded to."], "notes_on_the_results": {"notes": ["DFT reaches this structure both by itself and after a learned potential has taken the relaxation's first steps. No distortion of lower symmetry was looked for, except any that an order of spins or orbitals brings, so the crystal may be unstable against one.", "The strongest bonds, judged by their lengths, form separate C₂₈H₂₈O₈N₂ groups, and the shortest contact between those is H–H at 2.29 Å. Between atoms other than H it is C–N at 3.10 Å.", "No moments survive from a start with parallel spins.", "The band gap is indirect, from the zone-boundary point k = (0, 0, 0.5) to the zone-boundary point k = (0.5, −0.5, 0). The least direct gap lies at Γ. Here k is in the reciprocal axes of the conventional cell."]}, "run_times": {"relaxation_and_ground_state": ["The learned potential PET-MAD, first guess at the structure, which DFT may not use (66 atoms): 39 s on 4 vCPUs (Intel Xeon).", "r²SCAN+rVV10 single point, 2 runs (66 atoms, spin-polarised): 22 s (18 k-points) and 25 s (24 k-points) on 16 vCPUs (Intel Xeon).", "r²SCAN+rVV10 relaxation, 4 runs (66 atoms): from 17 s (24 k-points, 2 steps) to 56 s (72 k-points, 2 steps) on 16 vCPUs, summing to 2.4 min.", "r²SCAN+rVV10 single point with band energies, 2 runs (66 atoms, 24 k-points): 11 s (bands at 38 k-points) and 37 s (bands at 54 k-points) on 16 vCPUs.", "Together these used 67 vCPU-minutes."]}}